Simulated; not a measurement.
{"formula": "Sr10Mg5W3Mo2O30", "space_group": "I4/m", "property": "refractive index and optical absorption", "method": {"name": "r²SCAN by independent particles, moved to HSE06's gap, without excitons, local fields, phonons or spin–orbit coupling", "program": "dft", "known_error": "In our tests on 54 crystals with direct gaps over 1.2 eV, it missed the refractive index measured below the gap by 3% on average, while Abbe numbers were about a quarter too high, and absorption near the edge was often only half the measured."}, "notes": ["If p, d or f levels of W form a band edge, spin–orbit coupling mixes them, which can brighten a weak or forbidden transition, though not one that parity forbids.", "The onsets share the error of HSE06's gap. In our tests on 25 oxides of early transition metals to which it gave 2 to 4 eV, HSE06 missed the measured gap, mostly an edge of absorption, by 0.4 eV on average, and was usually too wide.", "The remaining notes are on the crystal's structure and ground state.", "The gap in r²SCAN is typically 20 to 30% too narrow, by our tests."], "values": {"refractive_index_at_long_wavelengths": 2.09, "electronic_permittivity": 4.38, "refractive_index_at_589_nm": 2.16, "refractive_index_at_589_nm_by_polarisation": {"across c": 2.16, "along c": 2.17}, "birefringence_at_long_wavelengths": 0.006, "birefringence_at_589_nm": 0.006, "abbe_number": 20, "onset_of_direct_absorption_at_1_per_μm_eV": 3.94, "onset_above_band_gap_eV": 0.29, "onset_of_direct_absorption_at_10_per_μm_eV": 4.31, "direct_absorption_at_589_nm_per_μm": 0, "efficiency_of_an_ideal_solar_cell_0.5_μm_thick_by_direct_absorption_percent": 0.1}, "structure": {"cell": {"a": 5.566, "c": 39.827}, "sites": [["Sr", "4d", 0, 0.5, 0.25], ["Sr", "8g", 0, 0.5, 0.0501], ["Sr", "8g", 0, 0.5, 0.1504], ["Mg", "2a", 0, 0, 0], ["Mg", "4e", 0, 0, 0.2001], ["Mg", "4e", 0, 0, 0.3999], ["W", "2b", 0, 0, 0.5], ["W", "4e", 0, 0, 0.1001], ["Mo", "4e", 0, 0, 0.2999], ["O", "4e", 0, 0, 0.0519], ["O", "4e", 0, 0, 0.1484], ["O", "4e", 0, 0, 0.2518], ["O", "4e", 0, 0, 0.348], ["O", "4e", 0, 0, 0.4518], ["O", "8h", 0.2235, 0.2947, 0], ["O", "16i", 0.2049, 0.7232, 0.1001], ["O", "16i", 0.2061, 0.7247, 0.2999]], "relaxed_in": "r²SCAN", "starting_structure": "a calculated one from the Materials Project"}, "ground_state": {"method": "r²SCAN", "program": "dft", "energy_above_hull_meV_per_atom": 0, "magnetic_order": "none"}, "notes_on_the_results": {"notes": ["Every transition is moved up by 0.98 eV, which makes the least direct gap 3.66 eV, as in HSE06. That is also its band gap. The calculated cell is nearly 5 copies of a smaller one, whose bands it folds together, so the least direct gap here may be an indirect gap of that smaller cell.", "The transition across r²SCAN's least direct gap, at Γ in this cell's folded zone, is forbidden or nearly so: its Kane energy 2|p|²/m is under 0.01 eV. The first transition at that point whose mean Kane energy is 1 eV or more lies 0.57 eV higher.", "The polarisations' onsets lie close together: their spread, from where one reaches 1 per μm to where all do, is 0.02 eV.", "Up to 11 eV, the mean ε₂, smoothed by 0.1 eV, has peaks of 5.9 at 5.6 eV and 5.8 at 9.9 eV.", "The remaining notes are on the crystal's structure and ground state.", "The crystal's relaxation began in space group P-1 with 50 atoms in the primitive cell, and ended within 0.03 Å of the higher symmetry of space group I4/m."]}, "run_times": {"this_property": ["HSE06 single point with band energies (50 atoms, 16 k-points, bands at 7 k-points): 2.4 min on 32 vCPUs (AMD EPYC).", "r²SCAN single point with independent-particle optics (50 atoms, 32 k-points, 16-point k-mesh for the optics, 413 bands, k·p interpolation between the k-points): 88 s on 16 vCPUs (AMD EPYC).", "r²SCAN single point with independent-particle optics (50 atoms, 32 k-points, 1 k-point for the optics, 150 empty bands): 59 s on 16 vCPUs (AMD EPYC).", "Together these used 1.9 vCPU-hours."]}}